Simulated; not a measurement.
{"formula": "SiC", "space_group": "P3m1", "property": "Seebeck coefficient against doping and temperature", "of": {"carriers": "holes"}, "method": {"name": "Boltzmann equation at a constant relaxation time, on HSE06's bands with spin–orbit coupling, as our own script fitted them to its levels and r²SCAN's", "program": "The DFT code and BoltzTraP2 26.3.1", "known_error": "In our only tests with gaps over 1 eV in r²SCAN, on three oxides and TiCoSb, whose gaps reach 2.2 eV, it fell short of all 14 measured coefficients, typically by a third. Our checks add no k-points between the lines that a note describes, so a value can occasionally be off by several times what they show, above all where many bands cross near an edge, as in a supercell."}, "notes": ["Each mass is that of one parabolic band with as many holes and the same conductivity or Seebeck coefficient.", "The values without an axis are for grains of all orientations side by side.", "While one sign of carrier conducts, the coefficient depends on how the relaxation time changes with energy, and not on its length. The second set of values has scattering in proportion to the density of states, which in doped crystals missed measurements by more, nearly always falling short, and sometimes had the wrong sign.", "The highest power factor is sought among the dopings of 10¹⁷ to 10²¹ per cm³ that give the coefficient the carriers' own sign, and leave the Fermi level within 0.5 eV of the gap.", "Doping only moves the Fermi level in the static crystal's bands, which is crude at 10²¹ per cm³. Phonon drag and polarons are left out, and whether the crystal can be so doped or so heated isn't calculated.", "The remaining notes are on the crystal's structure and ground state.", "The gap in r²SCAN is typically 20 to 30% too narrow, by our tests."], "values": {"net_doping_per_cm3": [1e+18, 1e+19, 1e+20, 1e+21], "seebeck_coefficient_microvolt_per_K": {"300 K": [586, 389, 209, 77], "600 K": [699, 501, 307, 130], "900 K": [752, 554, 357, 168]}, "seebeck_coefficient_with_scattering_by_density_of_states_microvolt_per_K": {"300 K": [517, 320, null, 60], "600 K": [632, 434, 246, null], "900 K": [695, 497, 303, 130]}, "seebeck_coefficient_by_axis_microvolt_per_K": {"a": {"300 K": [582, 386, 206, 76], "600 K": [698, 500, 306, 130], "900 K": [752, 554, 357, 170]}, "c": {"300 K": [null, null, null, null], "600 K": [null, null, null, null], "900 K": [null, null, null, null]}}, "conductivity_over_relaxation_time_1e18_per_ohm_m_s": {"300 K": [0.011, 0.12, null, null], "600 K": [null, null, null, null], "900 K": [null, null, null, null]}, "conductivity_over_relaxation_time_by_axis_1e18_per_ohm_m_s": {"a": {"300 K": [0.017, 0.17, 1.7, 19], "600 K": [0.018, 0.18, 1.8, 20], "900 K": [0.019, 0.19, 1.9, 20]}, "c": {"300 K": [null, null, null, null], "600 K": [null, null, null, null], "900 K": [null, null, null, null]}}, "fermi_level_below_the_valence_band_top_eV": {"300 K": [-0.11, -0.05, 0.02, 0.17], "600 K": [-0.27, -0.15, -0.03, 0.15], "900 K": [-0.46, -0.28, -0.1, 0.13]}, "conductivity_mass_in_electron_masses": {"300 K": [2.5, 2.5, null, null], "600 K": [null, null, null, null], "900 K": [null, null, null, null]}, "seebeck_mass_in_electron_masses": {"300 K": [2.0, 2.1, 2.2, 2.7], "600 K": [2.5, 2.5, 2.5, 2.5], "900 K": [2.5, 2.5, 2.5, 2.4]}, "highest_power_factor_over_relaxation_time_1e10_W_per_m_K2_s": {"300 K": null, "600 K": null, "900 K": null}, "doping_at_that_power_factor_per_cm3": {"300 K": null, "600 K": null, "900 K": null}, "seebeck_coefficient_at_that_power_factor_microvolt_per_K": {"300 K": null, "600 K": null, "900 K": null}, "with_a_coefficient_of_at_least_100_microvolt_per_K": {"highest_power_factor_over_relaxation_time_1e10_W_per_m_K2_s": {"300 K": null}, "doping_at_that_power_factor_per_cm3": {"300 K": null}, "seebeck_coefficient_at_that_power_factor_microvolt_per_K": {"300 K": null}}, "gap_of_these_bands_eV": 2.48}, "structure": {"cell": {"a": 3.079, "c": 52.865}, "sites": [["Si", "1a", 0, 0, 0], ["Si", "1a", 0, 0, 0.0953], ["Si", "1a", 0, 0, 0.238], ["Si", "1a", 0, 0, 0.4285], ["Si", "1a", 0, 0, 0.5238], ["Si", "1a", 0, 0, 0.7142], ["Si", "1a", 0, 0, 0.8095], ["Si", "1b", "1/3", "2/3", 0.0477], ["Si", "1b", "1/3", "2/3", 0.1905], ["Si", "1b", "1/3", "2/3", 0.3333], ["Si", "1b", "1/3", "2/3", 0.4761], ["Si", "1b", "1/3", "2/3", 0.619], ["Si", "1b", "1/3", "2/3", 0.7619], ["Si", "1b", "1/3", "2/3", 0.9048], ["Si", "1c", "2/3", "1/3", 0.1429], ["Si", "1c", "2/3", "1/3", 0.2856], ["Si", "1c", "2/3", "1/3", 0.3809], ["Si", "1c", "2/3", "1/3", 0.5714], ["Si", "1c", "2/3", "1/3", 0.6667], ["Si", "1c", "2/3", "1/3", 0.8571], ["Si", "1c", "2/3", "1/3", 0.9524], ["C", "1a", 0, 0, 0.0357], ["C", "1a", 0, 0, 0.131], ["C", "1a", 0, 0, 0.2738], ["C", "1a", 0, 0, 0.4642], ["C", "1a", 0, 0, 0.5595], ["C", "1a", 0, 0, 0.7499], ["C", "1a", 0, 0, 0.8453], ["C", "1b", "1/3", "2/3", 0.0835], ["C", "1b", "1/3", "2/3", 0.2262], ["C", "1b", "1/3", "2/3", 0.3691], ["C", "1b", "1/3", "2/3", 0.512], ["C", "1b", "1/3", "2/3", 0.6548], ["C", "1b", "1/3", "2/3", 0.7977], ["C", "1b", "1/3", "2/3", 0.9406], ["C", "1c", "2/3", "1/3", 0.1786], ["C", "1c", "2/3", "1/3", 0.3213], ["C", "1c", "2/3", "1/3", 0.4166], ["C", "1c", "2/3", "1/3", 0.6071], ["C", "1c", "2/3", "1/3", 0.7024], ["C", "1c", "2/3", "1/3", 0.8928], ["C", "1c", "2/3", "1/3", 0.9881]], "relaxed_in": "r²SCAN", "starting_structure": "a calculated one from the Materials Project"}, "ground_state": {"method": "r²SCAN", "program": "dft", "energy_above_hull_meV_per_atom": 0, "magnetic_order": "none"}, "notes_on_the_results": {"notes": ["The bands are r²SCAN's, corrected by a fit to HSE06's own levels at 29 k-points. Near the edges the fit misses a point that is left out of it by about 1 meV, on average.", "The bands have a gap of 2.48 eV, against a gap of 1.97 eV in r²SCAN with spin–orbit coupling.", "The sums count the calculated bands' states within 1.2 eV of the band edges, with BoltzTraP2's limit on the Fermi function's argument (fd._FD_XMAX) set to 60. For the second set, our script finds the mean squared velocity at each energy in bins of 0.005 meV, on up to eight randomly shifted k-meshes.", "BoltzTraP2 interpolated the bands from 284 k-points that symmetry leaves distinct, and misses further points near the edges by about 7 meV. The crystal's lattice planes lie up to 52.9 Å apart, so each k-point near a band edge was put on a line of 16 across the zone, at right angles to those planes. As a check, the sums were repeated with lines of half as many, and with a Fourier series that is smoother from one line to the next, each time with other random shifts. That changes the given tables of Seebeck coefficients and conductivities by 5% or less, with a coefficient's size taken as at least 86 μV/K and at most 500. Any that it changes by over 5%, or doesn't give, is null, as is an axis's coefficient wherever its conductivity is. So is any mass or power factor that rests on one, or itself changes by over 10%, or whose best doping isn't settled."]}, "run_times": {"this_property": ["r²SCAN+SOC single point with band energies, 4 runs (42 atoms, 64 k-points): from 29 s (bands at 7 k-points) to 80 s (bands at 55 k-points) on 16 vCPUs, summing to 3.6 min.", "Gaussian-process model of a hybrid's correction to the bands, 3 runs: 1 s each on 4 vCPUs (Intel Xeon), summing to 3 s.", "HSE06+SOC single point with band energies, 4 runs (42 atoms, 36 k-points, light settings): from 4.5 min (bands at 4 k-points) to 8.9 min (bands at 6 k-points) on 32 vCPUs, summing to 26 min.", "r²SCAN+SOC single point with band energies, 3 runs (42 atoms, 64 k-points): from 1.9 min to 6.1 min (both of those: bands at 82 k-points) on 16 vCPUs, summing to 10 min.", "BoltzTraP2, band interpolation and Boltzmann transport (42 atoms, 100 bands, 284 irreducible k-points): 21 min on 16 vCPUs (AMD EPYC).", "BoltzTraP2, band interpolation and Boltzmann transport, 2 runs (42 atoms, 100 bands): 2.9 min (148 irreducible k-points) and 17 min (284 irreducible k-points) on 4 vCPUs (AMD EPYC).", "Together these used 25 vCPU-hours."]}}